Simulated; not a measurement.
{"formula": "BN0.75P0.25", "space_group": "P2_1/m", "property": "random alloy", "of": {"alloy": "BN1-xPx", "x": 0.25}, "method": {"name": "r²SCAN+rVV10 on a special quasirandom cell of 112 atoms, at 0 K and without the entropy of mixing; the gap is HSE06's without spin–orbit coupling, self-consistent on one k-point, plus what a dense mesh adds in the end members, and with degenerate band edges averaged", "program": "The DFT code, and icet 4.0 for the arrangement", "known_error": "In our tests on 150 semiconductors to which it gave 1 to 4 eV, HSE06 missed the measured gap by 0.3 eV on average, and was up to about 1 eV too narrow in ionic ones."}, "notes": ["The distances are means over each shared site's 3 nearest atoms in the structure that is given, and leave out any bond that the cell has formed since.", "Our list of phases has no other structure of this formula, so none was compared."], "caution": "Some of these results are doubtful; see the notes after them.", "structure": {"cell": {"a": 2.553, "b": 9.506, "c": 2.553, "beta": 120}, "sites": [["B", "2e", 0, 0.25, 0.1667], [{"N": 0.75, "P": 0.25}, "2e", 0.3333, 0.25, 0.8333]], "relaxed_in": "r²SCAN+rVV10", "starting_structure": "one between the relaxed BN and BP, both begun in the structure of BN, which is a measured one from the Crystallography Open Database"}, "values": {"band_gap_eV": 3.56, "band_gap_with_spin_orbit_eV": 3.56, "gap_type": null, "bowing_at_this_x_eV": null, "end_members_gaps_in_this_structure_eV": {"BN": 5.52, "BP": 1.17}, "mixing_energy_meV_per_atom": 187.2, "interaction_parameter_eV_per_shared_site": 1.997, "formation_energy_eV_per_atom": -0.882, "density_g_per_cm3": 1.89, "volume_Å3_per_atom": 12.75, "volume_above_vegards_law_percent": 25.7, "mean_lengths_of_the_given_structures_bonds_Å": {"B–N": 1.45, "B–P": 1.88}}, "ground_state": {"method": "r²SCAN+rVV10", "program": "dft", "energy_above_hull_meV_per_atom": 299}, "notes_on_the_results": {"notes": ["The cell didn't keep the structure that is given, since its atoms moved up to 1.9 Å from their sites and it was strained by 19%, so its values are those of a distorted form.", "The valence top has only 4% of its weight at H and the conduction bottom has only 9% of its weight at M, unlike an end member's, so the gap counts as neither direct nor indirect. It may be narrower in a larger cell.", "The bowing has no value, since a band edge is unlike the end members'. Taken as they stand, the gaps would give 5.01 eV.", "That figure is of the gap from H to M, which is 5.58 eV in BN and 1.26 in BP.", "Among measured and predicted phases the hull is of BN (P6_3/mmc) and BP (F-43m), and lies 112 meV per atom below the end members in this structure, from which the mixing energy is taken.", "The structure is the supercell's average, in BN's symmetry, and the atoms lie up to 1.94 Å from its sites. A learned potential took the relaxation's first steps, and DFT finished it.", "The formation energy is relative to α-rhombohedral B, N₂ molecules and black P (measured enthalpies usually start from red P or else from white P, which lies higher)."]}, "run_times": {"this_property": ["r²SCAN+rVV10 single point, 4 runs (4 atoms): from 3 s (224 k-points) to 5 s (147 k-points, spin-polarised) on 4 vCPUs, summing to 16 s.", "r²SCAN+rVV10 relaxation, 5 runs (4 atoms): from 6 s (324 k-points, 2 steps) to 31 s (324 k-points, 10 steps) on 4 vCPUs, summing to 58 s.", "r²SCAN+rVV10 relaxation (112 atoms, 2×2×2 k-mesh, 9 steps): 85 s on 16 vCPUs (AMD EPYC).", "r²SCAN+rVV10 single point with band energies, 11 runs (4 atoms): from 4 s (324 k-points, bands at 38 k-points) to 7 s (400 k-points, bands at 71 k-points) on 4 vCPUs, summing to 54 s.", "r²SCAN+rVV10 single point with band energies (112 atoms, 1 k-point, bands at 54 k-points): 6.3 min on 16 vCPUs (Intel Xeon).", "The learned potential PET-MAD, first guess at the structure, which DFT may not use (4 atoms): 22 s on 4 vCPUs (AMD EPYC).", "The learned potential PET-MAD, relaxations of the shaken end members, with the choice of their supercell (112 atoms): 2.1 min on 4 vCPUs (AMD EPYC).", "HSE06 single point with band energies, 4 runs (4 atoms, bands at 8 k-points): from 4 s (192 k-points) to 9 s (324 k-points) on 16 vCPUs (Intel Xeon), summing to 24 s.", "icet and the learned potential PET-MAD, search for a special quasirandom structure, and its relaxation to start DFT from (112 atoms): 3.1 min on 4 vCPUs (Intel Xeon).", "r²SCAN+rVV10+SOC single point with band energies, 2 runs (4 atoms, 28 k-points, bands at 8 k-points): 5 to 6 s each on 4 vCPUs (Intel Xeon).", "HSE06 single point with unfolded bands, 2 runs (112 atoms, 1 k-point): 3.2 min (bands at 1 k-point) and 13 min (bands at 7 k-points) on 16 vCPUs.", "Together these used 7.0 vCPU-hours.", "Its runs, timed or not, include those on its pure end members."]}}